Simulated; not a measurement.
{"material": "amorphous C₉₄H₆ at 3.098 g/cm³", "family": "covalent amorphous films", "design": {"base": "C", "second": "H", "second_percent": 6, "third": null, "third_percent": 0, "fourth": null, "fourth_percent": 0, "packing": 92}, "nominal_atomic_percent": {"C": 94.0, "H": 6.0}, "method": "Learned potentials (NEPs) cooled 6 melts of about 102 atoms (starting temperature 4000 K) at 35 to 140 K/ps, at the design's density. Of several coolings of each, the amorphous one of lowest energy was annealed by the learned potential PET-MAD. The amorphous ones were 6 from NEP89. r²SCAN+rVV10 then relaxed each glass's atoms at 0 K. Springs hindered gas molecules from forming while it was hot, and where there is Si they also hinder any O from bonding to C or H. The density is an input. So fast a quench leaves far more dangling bonds than a real film has, and the composition may really crystallise or unmix. VASP then calculated the cells in r²SCAN+rVV10 at one k-point, without spin. A cell counts as relaxed if no force is over 0.15 eV/Å. A learned potential proposes how the ions follow a strain or a field, and directions in which it slides are pinned. That can leave one cell's modulus a fifth too high. The moduli are Voigt's averages, an upper bound. Neighbours are counted within 0.4 Å of the sum of their covalent radii but not across four-membered rings, and their means are over the atoms other than hydrogen. The mean bond length averages each kind of bond's median, and leaves out bonds to hydrogen. The formation energy is from the elements' crystals and molecules, whose runs had their own cutoff and k-meshes, with no correction. The electrons' responses are plain r²SCAN's. The spectrum is of independent electrons on a finer mesh, with the empty bands raised by HSE06's shift. The index is at 633 nm, from ε∞ in a finite field, with that spectrum's dispersion. A defect's absorption can pull a cell's index below √ε∞.", "check_against_measurements": {"summary": "Against measurements on deposited films, at their measured densities, this method's mean error, and its root-mean-square error in a change, were: Young's modulus 15% high and 31% (9 cases, and 4 with no value); index 31% high and 76% (10 cases, and 7 with no value); dielectric constant κ 4% low and 23% (13 cases, and 1 with no value). Over amorphous materials of all sorts, they were 1% high and 2% for 50 bond lengths, and 1% high and 13% for 53 coordination numbers. The index did no better than predicting no change. No formation energy or thermal conductivity was compared.", "properties": {"Young's modulus": {"bar": "missed, with an error in a change of 31%, against a bar of 22% and 143% for predicting no change", "least_change_taken_as_resolved": "37%"}, "dielectric constant κ": {"bar": "missed, with an error in a change of 23%, against a bar of 15% and 40% for predicting no change", "least_change_taken_as_resolved": "27%"}, "mean bond length": {"bar": "missed, with an error in a change of 2.7% among films, against a bar of 2% and 22% for predicting no change", "least_change_taken_as_resolved": "4%"}, "mean coordination number": {"bar": "missed, with an error in a change of 13% (15% among films), against a bar of 10% and 69% for predicting no change", "least_change_taken_as_resolved": "17%"}}, "failed": {"refractive index": "an error in a change of 76%, against a bar of 3.5% and 18% for predicting no change"}}, "density_g_per_cm3": {"mean": 3.098, "standard_error": 0.0, "cells": 6}, "youngs_modulus_gpa": {"mean": 711.203, "standard_error": 9.018, "cells": 6}, "mean_coordination": {"mean": 3.723, "standard_error": 0.034, "cells": 6}, "mean_bond_length_angstrom": {"mean": 1.517, "standard_error": 0.004, "cells": 6}, "formation_energy_ev_per_atom": {"mean": 0.578, "standard_error": 0.013, "cells": 6}, "pressure_gpa": {"mean": 12.796, "standard_error": 2.622, "cells": 6}, "reuss_lower_bound_on_youngs_modulus_gpa": 693.716, "neighbours": {"C": {"C": {"number": 3.661, "median_distance_angstrom": 1.517}, "H": {"number": 0.062, "median_distance_angstrom": 1.083}}, "H": {"C": {"number": 1.0, "median_distance_angstrom": 1.083}}}, "notes_on_the_results": {"remarks": ["Cell 1 gave no response to a field. Its gap in r²SCAN is under 0.25 eV, which is too narrow for a finite field.", "Cell 2 gave no response to a field. Its gap in r²SCAN is under 0.25 eV, which is too narrow for a finite field.", "Cell 3 gave no response to a field. Its gap in r²SCAN is under 0.25 eV, which is too narrow for a finite field.", "Cell 4 gave no response to a field. Its ε∞ was very uneven or far too large, as a level in the gap can make it, and is left out.", "HSE06's highest filled and lowest empty levels at Γ, which may be a defect's, lie 0.37, 0.67, 0.50, 0.79 eV apart in the cells. It puts the six levels on each side of the gap 0.65 eV further apart, on average, than r²SCAN does."]}, "run_times": ["melt and quenches on learned NEPs in LAMMPS, and an anneal on PET-MAD-S 1.6, 6 runs (102 to 103 atoms): 3,325 to 3,573 s each on 4 vCPUs (Intel Xeon).", "r²SCAN+rVV10 relaxation in VASP, 6 runs (102 to 103 atoms): 177 to 1,112 s each on 16 vCPUs (AMD EPYC, Intel Xeon).", "r²SCAN response to a field in VASP, with no result, 3 runs: 42 to 62 s each on 16 vCPUs (AMD EPYC).", "r²SCAN+rVV10 elastic constants in VASP, 6 runs (102 to 103 atoms): 334 to 1,109 s each on 16 vCPUs (AMD EPYC, Intel Xeon).", "HSE06 levels in VASP, 4 runs (102 to 103 atoms): 65 to 170 s each on 16 vCPUs (AMD EPYC).", "r²SCAN optical spectrum in VASP, 4 runs (102 to 103 atoms): 304 to 350 s each on 16 vCPUs (AMD EPYC, Intel Xeon).", "r²SCAN response to a field in VASP (102 atoms): 939 s on 16 vCPUs (AMD EPYC).", "r²SCAN+rVV10 force constants in VASP (102 atoms): 614 s on 16 vCPUs (AMD EPYC)."]}